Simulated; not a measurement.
{"formula": "C12H22Br2MgN10O6", "space_group": "P-1", "property": "orbital make-up of the electronic states", "method": {"name": "r²SCAN+rVV10, with Löwdin's projections of the states", "program": "our DFT code", "known_error": "In our tests on 61 crystals, our DFT code and VASP agreed within 0.05 eV on a centre and 1 point on a share nine times in ten, but another choice of orbitals often changes a share by 10 to 60% of itself, and typically moves a centre by 0.1 eV, or by 0.3 for an early metal's d and 0.7 for a metal's p."}, "notes": ["Our DFT code projects the states on free atoms' orbitals, made orthogonal by Löwdin's method, and our own script averages over energy, so counts and shares are approximate.", "A shell's centre is the mean energy of the middle 80% of its filled states, over all its element's atoms, and its marks are the means around their 10% and 90% points. Its count includes its share of the bonds, so a formally empty shell has one too.", "Energies are from the valence-band top, and states are counted down to −12 eV. A shell may have gaps between its marks, so its centre is a mean and needn't be a level. Weight in a distant band can pull a mark far out, and the centre too.", "The shares of the highest filled and the lowest empty state are means over any states that are degenerate with them. Those within 0.3 eV can differ, since a flatter band nearby can outweigh that state.", "The rest of the states lies in shells that aren't named, such as most elements' outer s, or in no orbital, as between the atoms. Most metals' empty p shells aren't projected on, so their neighbours' counts and shares take in part of that weight.", "These states are calculated without spin–orbit coupling, which would split Br 4p.", "The remaining notes are on the crystal's structure and ground state.", "In a crystal of molecules, the gap in r²SCAN+rVV10 was typically 35 to 45% narrower than by G₀W₀ in our tests."], "caution": "Some of these results are doubtful; see the notes after them.", "values": {"filled_shells": {"C 2p": {"electrons_per_atom": 2.7, "centre_eV": -5.42, "lower_mark_eV": -10.7, "upper_mark_eV": -1.4}, "O 2p": {"electrons_per_atom": 5.1, "centre_eV": -3.89, "lower_mark_eV": -7.4, "upper_mark_eV": -1.4}, "N 2p": {"electrons_per_atom": 3.4, "centre_eV": -4.34, "lower_mark_eV": -10.2, "upper_mark_eV": -1.0}, "H 1s": {"electrons_per_atom": 0.5, "centre_eV": -6.44, "lower_mark_eV": -9.7, "upper_mark_eV": -3.7}, "Br 4p": {"electrons_per_atom": 5.7, "centre_eV": -0.45, "lower_mark_eV": -0.9, "upper_mark_eV": -0.1}}, "shares_within_0.3_eV_of_the_valence_band_top_percent": {"Br 4p": 64, "N 2p": 17, "C 2p": 16, "O 2p": 2, "H 1s": 1, "the rest": 1}, "shares_within_0.3_eV_of_the_conduction_band_bottom_percent": {"C 2p": 72, "N 2p": 24, "the rest": 4}, "shares_of_the_highest_filled_state_percent": {"Br 4p": 33, "N 2p": 33, "C 2p": 32, "O 2p": 2, "the rest": 1}, "shares_of_the_lowest_empty_state_percent": {"C 2p": 68, "N 2p": 28, "the rest": 4}}, "structure": {"cell": {"a": 6.992, "b": 8.783, "c": 9.418, "alpha": 94.17, "beta": 90.18, "gamma": 111.11}, "sites": [["Mg", "1a", 0, 0, 0], ["C", "2i", 0.1915, 0.4764, 0.3265], ["C", "2i", 0.2423, 0.5097, 0.47], ["C", "2i", 0.3337, 0.0815, 0.5329], ["C", "2i", 0.3983, 0.6545, 0.5167], ["C", "2i", 0.4494, 0.7254, 0.276], ["C", "2i", 0.4951, 0.2348, 0.5806], ["O", "2i", 0.0549, 0.1845, 0.8653], ["O", "2i", 0.2318, 0.9424, 0.9019], ["O", "2i", 0.2174, 0.1641, 0.1454], ["N", "2i", 0.1018, 0.8449, 0.5319], ["N", "2i", 0.1177, 0.8913, 0.4019], ["N", "2i", 0.2369, 0.9622, 0.6167], ["N", "2i", 0.2626, 0.0395, 0.3985], ["N", "2i", 0.2965, 0.585, 0.2357], ["H", "2i", 0.0039, 0.1714, 0.7651], ["H", "2i", 0.0719, 0.3667, 0.2815], ["H", "2i", 0.1232, 0.3016, 0.8888], ["H", "2i", 0.1582, 0.4222, 0.5434], ["H", "2i", 0.2353, 0.9449, 0.7962], ["H", "2i", 0.2515, 0.8416, 0.921], ["H", "2i", 0.2433, 0.126, 0.2376], ["H", "2i", 0.2634, 0.5609, 0.1269], ["H", "2i", 0.3531, 0.2255, 0.112], ["H", "2i", 0.4359, 0.6825, 0.6296], ["H", "2i", 0.4776, 0.1979, 0.8081], ["Br", "2i", 0.2919, 0.584, 0.8932]], "relaxed_in": "r²SCAN+rVV10", "starting_structure": "a measured one from the Crystallography Open Database"}, "ground_state": {"method": "r²SCAN+rVV10", "program": "our DFT code", "energy_above_hull_meV_per_atom": 198, "magnetic_order": "none"}, "notes_on_the_results": {"notes": ["What a shell has below the lowest energy that is counted, as in the 2s bands of N, O and F, is left out, so its count can be short. That limit may run through a band here, so the marks and centres of C 2p and N 2p may depend on it.", "The remaining notes are on the crystal's structure and ground state.", "Its volume ends 6% smaller than in the measured structure from which it began. The calculation leaves out thermal and zero-point expansion."]}, "run_times": {"this_property": ["Our DFT code, r²SCAN+rVV10 single point with density of states (53 atoms, 36 k-points, 378-point k-mesh for the density of states): 1.8 min on 16 vCPUs (AMD EPYC)."]}}